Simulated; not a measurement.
{"formula": "CaAcAsTe", "space_group": "R3m", "property": "refractive index and optical absorption", "method": {"name": "r²SCAN+rVV10 by independent particles, moved to HSE06's gap, without excitons, local fields, phonons or spin–orbit coupling", "program": "dft", "known_error": "In our tests on 54 crystals with direct gaps over 1.2 eV, it missed the refractive index measured below the gap by 3% on average, while Abbe numbers were about a quarter too high, and absorption near the edge was often only half the measured."}, "notes": ["The onsets share the error of HSE06's gap. In our tests on 150 semiconductors to which it gave 1 to 4 eV, HSE06 missed the measured gap by 0.3 eV on average, and was up to about 1 eV too narrow in ionic ones.", "Coordinates of k are in the reciprocal axes of the conventional cell.", "The remaining notes are on the crystal's structure and ground state.", "Without spin–orbit coupling, a narrow gap in r²SCAN+rVV10 of a compound of Sb, Te, Hg or Tl can be too wide as well as too narrow.", "With spin–orbit coupling a gap in r²SCAN+rVV10 is usually too narrow, so it needn't be nearer the real one than the gap without."], "caution": "Some of these results are doubtful; see the notes after them.", "structure": {"cell": {"a": 4.526, "c": 22.117}, "sites": [["Ca", "3a", 0, 0, 0], ["Ac", "3a", 0, 0, 0.4823], ["As", "3a", 0, 0, 0.7405], ["Te", "3a", 0, 0, 0.2477]], "relaxed_in": "r²SCAN+rVV10", "starting_structure": "a calculated one from the Alexandria database"}, "values": {"refractive_index_at_long_wavelengths": 2.81, "electronic_permittivity": 7.91, "refractive_index_at_589_nm": 3.62, "refractive_index_at_589_nm_by_polarisation": {"across c": 3.61, "along c": 3.64}, "birefringence_at_long_wavelengths": 0.041, "birefringence_at_589_nm": 0.036, "abbe_number": null, "onset_of_direct_absorption_at_1_per_μm_eV": 2.01, "onset_above_band_gap_eV": 0.55, "onset_of_direct_absorption_at_10_per_μm_eV": 2.16, "direct_absorption_at_589_nm_per_μm": 7.2, "efficiency_of_an_ideal_solar_cell_0.5_μm_thick_by_direct_absorption_percent": 14.9}, "ground_state": {"method": "r²SCAN+rVV10", "program": "dft", "energy_above_hull_meV_per_atom": 49, "magnetic_order": "none"}, "notes_on_the_results": {"notes": ["Every transition is moved up by 0.35 eV, which makes the least direct gap 2.01 eV, as in HSE06. The band gap in HSE06 is 1.45 eV, and without phonons nothing is absorbed between the two.", "The transition across r²SCAN+rVV10's least direct gap, at the zone-boundary point k = (0, 0.5, 1), is allowed: its Kane energy 2|p|²/m is 1.12 eV, as a mean over polarisations (1.7 across c and 0.00 along c). Another strong transition lies only 0.08 eV higher, and isn't counted.", "The polarisations' onsets lie close together: their spread, from where one reaches 1 per μm to where all do, is 0.03 eV.", "Up to 9 eV, the mean ε₂, smoothed by 0.1 eV, has peaks of 7.6 at 3.2 eV and 11 at 5.4 eV.", "Light of 589 nm lies above the direct gap, so the index there is the real part of a complex one, which we haven't tested and which can change fast with the wavelength. The mean index rises by 0.1182 from 656 to 486 nm, for an Abbe number of 22.1, which doesn't count, since the crystal absorbs at or near those wavelengths.", "Sunlight (AM1.5G) offers 30.7 mA/cm² above the band gap of 1.45 eV, of which a film 500 nm thick on a mirror, with no reflection at its front, absorbs 14.3 by direct transitions. With only the radiative loss of a perfect absorber with that gap, a film's efficiency would be 14.9%. With so indirect a gap a real film also absorbs with a phonon's help, as silicon does, and could be far more efficient.", "Spin–orbit coupling, which is left out, narrows the least direct gap by 0.14 eV, and may move the onsets by as much."]}, "run_times": {"this_property": ["HSE06 single point with band energies (4 atoms, 108 k-points, bands at 3 k-points): 53 s on 16 vCPUs (Intel Xeon).", "r²SCAN+rVV10 single point with independent-particle optics, 2 runs (4 atoms, 108 k-points): 29 s (1 k-point for the optics, 26 empty bands) and 5.8 min (41 empty bands, k·p interpolation between the k-points) on 4 vCPUs (Intel Xeon).", "Together these used 39 vCPU-minutes."]}}